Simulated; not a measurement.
{"formula": "Sr4Mg", "space_group": "I4/mmm", "property": "plasma frequency and Fermi velocity", "method": {"name": "r²SCAN", "program": "The DFT code and BoltzTraP2 26.3.1", "known_error": "In our tests on 28 metals, its plasma frequencies missed the measured ones by 13% in the median and were mostly too high, most of all in the magnets Fe and FeSn, at 1.7 and 2.6 times the measured."}, "notes": ["BoltzTraP2 interpolated the bands from 218 irreducible k-points. The sums over the Fermi surface are at 300 K, without spin–orbit coupling. The plasma frequency is Drude's, unscreened. All electrons are taken to have one mean free path λ, which isn't calculated. Correlations that make electrons heavier are left out.", "These are the figures of the magnetic order that is given, and can change much with that order."], "caution": "The crystal's structure or ground state is in some doubt; see the notes after the results.", "structure": {"cell": {"a": 4.251, "c": 27.195}, "sites": [["Sr", "4e", 0, 0, 0.1917], ["Sr", "4e", 0, 0, 0.425], ["Mg", "2a", 0, 0, 0]], "relaxed_in": "r²SCAN", "starting_structure": "a calculated one from the Alexandria database"}, "values": {"plasma_frequency_eV": 3.13, "rms_fermi_velocity_1e5_m_per_s": 4.28, "resistivity_times_mean_free_path_1e-16_ohm_m2": 24.5, "lowest_plasma_frequency_eV": 2.59, "highest_plasma_frequency_eV": 3.36, "resistivity_times_mean_free_path_along_best_axis_1e-16_ohm_m2": 21.6, "resistivity_times_mean_free_path_along_worst_axis_1e-16_ohm_m2": 33.4}, "ground_state": {"method": "r²SCAN", "program": "dft", "energy_above_hull_meV_per_atom": 23, "magnetic_order": "ferromagnetic", "kind_of_order_is_decided_in_this_method": false}, "notes_on_the_results": {"notes": ["The plasma frequency is 3.36 eV in the ab plane and 2.59 along c, with a root mean square of 3.13.", "The resistivity times λ is 21.6 × 10⁻¹⁶ Ω m² in the ab plane and 33.4 along c, with a harmonic mean of 24.5.", "The mean plasma frequency is 2.32 eV for the majority spin and 2.10 eV for the minority spin, which add in squares. In these sums the two spins have 0.42 and 0.58 states per eV and atom, with root-mean-square velocities of 4.91 and 3.77 × 10⁵ m/s. With one relaxation time, the current's spin polarisation is 10%, in favour of the majority spin.", "The remaining notes are on the crystal's structure and ground state.", "The magnetic order is undecided, since no order with opposed spins was tried. DFT often gives a metal weak moments that the real one lacks, so this one's may not be real."]}, "run_times": {"this_property": ["r²SCAN single point with band energies (5 atoms, 400 k-points, bands at 40 k-points, spin-polarised): 64 s on 4 vCPUs (AMD EPYC).", "r²SCAN single point with band energies, 4 runs (5 atoms, 400 k-points, spin-polarised): from 25 s (bands at 106 k-points) to 46 s (bands at 320 k-points) on 16 vCPUs (AMD EPYC), summing to 2.4 min.", "BoltzTraP2, band interpolation and Boltzmann transport, 3 runs (5 atoms, 12 bands): from 6 s (218 irreducible k-points) to 9 s (106 irreducible k-points) on 4 vCPUs (Intel Xeon), summing to 24 s.", "Together these used 45 vCPU-minutes."]}}